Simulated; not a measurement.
{"formula": "AuBi2", "space_group": "Fm-3m", "property": "relaxed structure and formation energy", "method": {"name": "r²SCAN+rVV10", "program": "dft", "known_error": "On compounds with a large volume per atom in our tests, it missed measured formation enthalpies by 0.06 eV per atom and volumes by 1.7% on average. Its competing phases and elements may have used one too. Put on one zero, their energies agreed within 0.13 meV per atom in nine of ten, but about one magnetic run in fifty ended in another state."}, "notes": ["A learned potential took the relaxation's first steps, and DFT finished it. No distortion of lower symmetry was looked for, except any that an order of spins or orbitals brings, so the crystal may be unstable against one.", "The values with spin–orbit coupling rest on a further run, with no atom moved. All the others leave it out. In our tests on four compounds of Pb, formation energies lay 0.12 eV per atom below measured enthalpies on average without the coupling, and 0.03 below with it.", "The hull is built from a list of measured and predicted phases of these elements, in the same method. Most of those were relaxed by a learned potential and then loosely by DFT, which in a few left the potential's cell as it was.", "In our tests the cohesive energies of 22 transition metals missed by 0.4 eV per atom on average, and a compound carries its elements' errors in proportion.", "Without spin–orbit coupling, which lowers free atoms of Tl, Pb, Bi and Po, the cohesive energy is too high.", "The states at the Fermi level are averaged over about 0.1 eV.", "The formation energy is relative to fcc Au and rhombohedral Bi."], "values": {"formation_energy_eV_per_atom": 0.031, "energy_above_hull_meV_per_atom": 34, "cohesive_energy_eV_per_atom": 2.94, "band_gap_eV": 0.0, "states_at_fermi_level_per_eV_per_atom": 0.27, "unenhanced_sommerfeld_coefficient_mJ_per_K2_per_mol_of_atoms": 0.64, "density_g_per_cm3": 11.97, "volume_Å3_per_atom": 28.43, "magnetic_order": "none", "formation_energy_with_spin_orbit_eV_per_atom": 0.083, "band_gap_with_spin_orbit_eV": 0.0, "states_at_fermi_level_with_spin_orbit_per_eV_per_atom": 0.3, "dimensions_of_bonding": 3, "is_polar": false, "nearest_neighbours_Å": {"Au–Bi": 3.03}, "neighbours": {"Au": "8 Bi at 3.03 Å [cube]", "Bi": "4 Au at 3.03 Å and 6 Bi at 3.49 Å"}, "lowest_mixture_of_other_formulas": [{"formula": "AuBi", "space_group": "P6_3/mmc", "share_of_atoms": 0.667, "formation_energy_eV_per_atom": -0.004, "structure_is_from": "Alexandria"}, {"formula": "Bi", "share_of_atoms": 0.333}], "energy_above_that_mixture_meV_per_atom": 34}, "structure": {"cell": {"a": 6.987}, "sites": [["Au", "4a", 0, 0, 0], ["Bi", "8c", 0.25, 0.25, 0.25]], "relaxed_in": "r²SCAN+rVV10", "before_relaxation": {"source": "a calculated one from the Alexandria database", "space_group": "Fm-3m", "cell": {"a": 7.079}, "sites": [["Au", "4a", 0, 0, 0], ["Bi", "8c", 0.25, 0.25, 0.25]]}}, "notes_on_the_results": {"notes": ["Another structure of this formula, one built by analogy with a form of AuSb₂, in space group Pa-3, lies 34 meV per atom below the crystal. That structure has a formation energy of −0.003 eV per atom and 27.8 Å³ per atom, and is listed with 12 atoms in its primitive cell. On its own mesh of k-points, that structure's gap is zero in r²SCAN+rVV10.", "No lower state came from starting with parallel spins."]}, "run_times": {"relaxation_and_ground_state": ["The learned potential PET-MAD, first guess at the structure, which DFT may not use (3 atoms): 13 s on 4 vCPUs (AMD EPYC).", "r²SCAN+rVV10 single point, 4 runs (3 atoms): from 5 s (5×5×5 k-mesh, spin-polarised) to 6 s (7×7×7 k-mesh, spin-polarised, light settings) on 4 vCPUs (AMD EPYC), summing to 22 s.", "r²SCAN+rVV10 relaxation (3 atoms, 432 k-points, 4 steps): 6 s on 4 vCPUs (AMD EPYC).", "r²SCAN+rVV10 relaxation (3 atoms, 14×14×14 k-mesh, 4 steps): 8 s on 16 vCPUs (AMD EPYC).", "r²SCAN+rVV10 single point with band energies (3 atoms, 8×8×8 k-mesh, bands at 96 k-points): 7 s on 4 vCPUs (AMD EPYC).", "r²SCAN+rVV10 single point with density of states (3 atoms, 12×12×12 k-mesh): 10 s on 4 vCPUs (AMD EPYC).", "r²SCAN+rVV10+SOC single point with density of states (3 atoms, 12×12×12 k-mesh): 10 s on 16 vCPUs (AMD EPYC).", "Together these used 8.7 vCPU-minutes."]}}